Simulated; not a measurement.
{"fragment": "NH2NH", "formula": "H3N2", "covered_by": "NH*, 12 in the cell, or 8.9 a nm²", "face": "Ru(10-15)", "about": "Part of a network of reactions for the thermal atomic layer deposition of Ru on itself. The slab was cut from the crystal at rev-vdW-DF2's lattice (a = 2.711, c = 4.276 Å), and is 7.2 Å thick, with its lowest 50% of atoms held. It has narrow (0001) terraces, between steps of both close-packed sorts. In rev-vdW-DF2's tests of this slab with Cl, CO and an adatom, a finer k-mesh than the energies' moved an energy of adsorption by up to 0.01 eV (0.6%), a wider cell (where the site was the same) by 0.01 eV (0.6%), and more held layers by 0.13 eV (7.0%), where the percentages are of those energies' mean size.", "method": "Plane-wave PAW DFT in our DFT code. rev-vdW-DF2 made the structures and vibrations, from starts that learned potentials proposed, and r²SCAN+rVV10, optB88-vdW and RPBE are single points on those structures. optB88-vdW is close kin to rev-vdW-DF2, so their agreement shows little. RPBE has no dispersion, so it binds large fragments too weakly, to the slab and to each other. A star marks what is adsorbed. Energies are electronic, with no zero-point energy unless they say so. PET-MAD ran with D3 dispersion. The slab is Ru80, with its lowest 40 atoms held, in a cell of 1.35 nm² by 25 Å, with a dipole correction. Its k-mesh is 2×2 shifted for structures and 3×3 for energies, which are extrapolated from a Gaussian smearing of 0.2 eV. Each energy had a search for lower electronic states. rev-vdW-DF2's also tested for a magnet, and the other methods have spin only where it found one. In a bond or a structure the slab's atoms are marked (s) and the layer's (l), and z is from the slab's highest atom under the layer alone. Atoms count as bonded within 1.22 times the sum of their covalent radii plus 0.1 Å, and hollows of different stacking aren't told apart. Wavenumbers are with the slab held still, so by the reduced mass the stretch of a bond to one of its atoms is too low, by up to about half where that atom is much the lighter. The layer is held still too, so the stretch of a heavy atom's bond to one of its light atoms can be several times too low. The layer's copies are spectators, and whatever the equation names is added to them. Every structure has that same count, which stay whole on the slab but are arranged anew, and its energy is taken against the layer alone, as its own search arranged it, which needn't be the lowest way. What is added can squeeze the spectators into the rest of a small cell, which can cost more than on a wide face at this coverage. Only a metal atom that is added, bare or in a complex, may bond to spectators, and not if one of its ligands is their like. Any other bond to one counts as another species, and so as another step. Whether such a layer would form, or last at a process's temperature, isn't tested here.", "the_layer_alone_in_rev-vdW-DF2": {"copies_by_their_bonds": {"N to 3 Ru": 8, "N to 4 Ru": 2, "N to 2 Ru": 2}}, "known_errors": ["Against 9 binding energies of H, O and small molecules on Ru, Rh and Ir, derived from measurements, the mean absolute error was 0.33 eV (29% of the mean size) in rev-vdW-DF2, 0.49 (43%) in r²SCAN+rVV10, 0.33 (29%) in optB88-vdW and 0.29 (25%) in RPBE. In rev-vdW-DF2, all of them were too strong. RPBE's error is mostly that of NH₃ and two alkanes, which it binds too weakly or not at all. In rev-vdW-DF2, 7 differences between them of over 0.2 eV (0.61 on average) were 25% off, and 100% had the right sign. So rev-vdW-DF2 missed our pass mark (0.2 eV and 25%, with differences under 50% off and 85% right in sign). Trends between faces are barely tested. No measured case had a halogen, a precursor or a large ligand, or was on Mo or a compound.", "That check is of clean faces. Among spectators only two values were checked, water's binding among O on Ru and CO's barrier to burning among O on Rh (with 0.44 of a layer, against the measured 0.5), and the mean absolute error was 0.18 eV (20% of the mean size) in rev-vdW-DF2, 0.33 (37%) in r²SCAN+rVV10, 0.18 (21%) in optB88-vdW and 0.27 (30%) in RPBE. These are too few for a pass.", "A lower arrangement may exist. A fragment that is no step's reactant has seldom had such a start.", "Of 161 random states and tops on covered faces, a search twice as long from another seed found one lower by over 0.1 eV for 29 (18%), by 1.12 eV at most, and only a higher one for 25. It found one for 1 of the 2 that had none.", "In 14 random cases with no spin in the narrower cells, VASP's r²SCAN+rVV10 gave the saddles' heights over their two ends within 0.008 eV of this program's on average (1.0% of their mean size), and 0.04 eV at worst."], "search": "The learned potential PET-MAD relaxed 64 starts, and then 32 changes to the lowest. One more had DFT's state on the clean face, held while the spectators settled. Some were set aside, as a spectator broke up (4 starts). Another learned potential relaxed the lowest again. DFT relaxed 6 of the proposed structures.", "reaction": "2 NH3(g) → NH2NH* + 1.5 H2(g)", "its_energy_eV": {"covered": {"rev-vdW-DF2": 1.21, "r²SCAN+rVV10": 1.19, "optB88-vdW": 1.32, "RPBE": 2.62, "range": "1.43 eV, 90% of their mean size (0.13 eV without RPBE)", "signs": "agree"}, "clean": {"rev-vdW-DF2": -0.06, "r²SCAN+rVV10": -0.06, "optB88-vdW": -0.03, "RPBE": 0.94}}, "rise_from_the_clean_face_eV": {"rev-vdW-DF2": 1.27, "r²SCAN+rVV10": 1.25, "optB88-vdW": 1.34, "RPBE": 1.67, "range": "0.42 eV, 30% of their mean size (0.09 eV without RPBE)", "signs": "agree"}, "in_rev-vdW-DF2": {"bonded": "N to 2 Ru; N to 1 Ru", "bonded_on_the_clean_face": "N to 2 Ru; N to 1 Ru", "bonds_to_the_slab_Å": {"N1–Ru(s)": [2.04, 2.07], "N3–Ru(s)": [2.25]}, "own_bonds_Å": {"N1–H2": 1.02, "N1–N3": 1.42, "N3–H4": 1.02, "N3–H5": 1.03}, "bader_charge_e": -0.21, "bader_charges_e": {"N1": -0.66, "H2": 0.36, "N3": -0.7, "H4": 0.37, "H5": 0.42}, "work_function_eV": {"the_layer_alone": 3.42, "with_it": 2.94}, "wavenumbers_cm-1": "131 168 268 395 462 504 664 715 1004 1105 1328 1529 3258 3348 3431", "to_the_nearest_spectators_Å": ["H5–N(l) 2.52", "H5–N(l) 2.67", "H5–H(l) 2.71"], "structure_Å": "N1 0.00 0.00 1.52; H2 0.57 0.02 2.38; N3 -1.12 -0.86 1.66; H4 -1.19 -1.36 2.55; H5 -2.00 -0.43 1.33; Ru(s) 0.36 -1.35 0.04; Ru(s) 0.01 1.43 0.03; N(l) -2.04 1.83 0.20; N(l) -4.23 -1.81 0.85; H(l) -4.27 1.01 1.68"}, "run_times": ["a search for a fragment's layers with the learned potential PET-MAD (128 atoms): 2,091 s on 16 vCPUs (AMD EPYC).", "anneals by molecular dynamics, and relaxations with a learned potential, and not DFT (104 atoms): 143 s on one shared H100.", "relaxations with a learned potential, and not DFT, 2 runs (104 to 109 atoms): 1 s each on one shared H100.", "rev-vdW-DF2 relaxation of a slab in our DFT code, 10 runs (104 to 109 atoms): 103 to 481 s each on 16 vCPUs (AMD EPYC, Intel Xeon).", "rev-vdW-DF2 single point on a slab in our DFT code, with a search for lower electronic states, 5 runs (104 to 109 atoms): 29 to 651 s each on 16 vCPUs (AMD EPYC, Intel Xeon).", "a search for a fragment's poses with the learned potential PET-MAD (85 atoms): 270 s on 16 vCPUs (Intel Xeon).", "a search for a fragment's poses among spectators with the learned potential PET-MAD (109 atoms): 270 s on 16 vCPUs (Intel Xeon).", "a search for spectators' places around a held fragment with the learned potential PET-MAD (109 atoms): 152 s on 16 vCPUs (Intel Xeon).", "r²SCAN+rVV10 single point on a slab in our DFT code, with a search for lower electronic states, 2 runs (104 to 109 atoms): 300 to 443 s each on 16 vCPUs (AMD EPYC, Intel Xeon).", "optB88-vdW single point on a slab in our DFT code, with a search for lower electronic states, 2 runs (104 to 109 atoms): 69 to 99 s each on 16 vCPUs (Intel Xeon).", "RPBE single point on a slab in our DFT code, with a search for lower electronic states, 2 runs (104 to 109 atoms): 93 to 292 s each on 16 vCPUs (Intel Xeon).", "rev-vdW-DF2 force constants of an adsorbate by finite differences in our DFT code (109 atoms): 779 s on 16 vCPUs (Intel Xeon)."]}